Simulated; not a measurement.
{"formula": "Cu6AuZn5", "space_group": "Immm", "property": "optical response and colour of a metal", "method": {"name": "r²SCAN", "program": "dft", "known_error": "In our tests on 21 metals, its reflectance near 633 nm missed the measured one by 4 percentage points in the median, but by 19 to 28 in copper, TiN and AuAl₂, and in an earlier test by 38 in VN."}, "notes": ["The spectrum is that of independent particles, without local fields or spin–orbit coupling. The free electrons' damping isn't calculated, but taken as 0.1 eV. The transitions between bands are smeared by 0.1 eV, and their lifetimes, which would smooth peaks and dips, are left out.", "A reflectance is a flat surface's at normal incidence, and the colour is that of its mirror reflection in daylight. They and ε are means over polarisations. The film is free-standing and has that mean ε, and the sunlight is AM1.5G. The sphere is far smaller than the wavelength, and a value for a range is a mean over photon energy. The dip is the lowest clear local minimum from 390 to 750 nm, and its place is only rough.", "r²SCAN puts the filled d bands of Cu too high, so any transitions from them begin too low, in a true metal by some tenths of an eV.", "The lowest plasmon is taken as the first energy at which ε₁ rises through zero with an ε₂ under 2, or under 5 if that zero is sharp. The strongest peak of energy loss can lie far higher. Over 8 eV ε₁ often grazes zero, so the plasmon can be many eV wide, and another zero could have counted. Its energy hasn't been tested against measurement."], "structure": {"cell": {"a": 3.949, "b": 6.564, "c": 11.859}, "sites": [["Cu", "4g", 0, 0.2716, 0], ["Cu", "8l", 0, 0.2382, 0.3296], ["Au", "2b", 0, 0.5, 0.5], ["Zn", "2c", 0.5, 0.5, 0], ["Zn", "4i", 0, 0, 0.1618], ["Zn", "4j", 0.5, 0, 0.3276]], "relaxed_in": "r²SCAN", "starting_structure": "a calculated one from the Alexandria database"}, "values": {"unscreened_plasma_energy_of_free_electrons_eV": 7.97, "least_unscreened_plasma_energy_over_polarisations_eV": 7.49, "polarisation_of_plasmon_and_onset": "along a", "lowest_plasmon_eV": 12.74, "interband_onset_eV": null, "reflectance_percent": {"450 nm": 46, "550 nm": 80, "633 nm": 93, "650 nm": 93}, "permittivity_at_633_nm": {"ε1": -16, "ε2": 2.8}, "dip_in_reflectance": {"wavelength_nm": 480, "reflectance_percent": 45}, "interband_ε2": {"0.5 eV": 122, "0.75 eV": 37, "1 eV": 16, "1.25 eV": 7.6, "1.5 eV": 4.2, "2 eV": 1.9, "3 eV": 9.7, "5 eV": 5.6}, "plasmonic_quality_−ε1/ε2_at_633_nm": 5.9, "colour_CIELAB": {"L*": 90, "a*": 6, "b*": 28, "C*": 29}, "sunlight_absorbed_by_an_opaque_piece_percent": 17, "daylight_through_a_10_nm_film_percent": 56, "width_of_hyperbolic_range_eV": 0.0, "absorption_of_a_small_sphere_in_water_um2_per_um3": {"400 to 700 nm": 27, "700 to 1350 nm": 0.71}, "mean_interband_ε2_from_800_to_2500_nm": 27}, "ground_state": {"method": "r²SCAN", "program": "dft", "energy_above_hull_meV_per_atom": 13, "magnetic_order": "none"}, "notes_on_the_results": {"notes": ["The free electrons' plasma energy is 7.97 eV (8.6 along a, 7.5 along b and 7.8 along c). The plasmon is given for light polarised along a, where the crystal conducts best. With the transitions between bands, the lowest plasmon lies at 12.74 eV, where that polarisation's ε₁ rises through zero and ε₂, with the free electrons' part, is 1.4.", "Up to 8 eV, the mean ε₂ of the transitions between bands has a local peak of 9.7 at 3.0 eV. For light polarised along a, the ε₂ of the transitions between bands is already over 1 at 0.3 eV, the lowest energy that is looked at, so no onset is given. A clear window, in which it stays under 1 just above the plasmon, is looked for only where the plasmon lies under 5 eV.", "At 633 nm, depending on the polarisation, it reflects 94% along a, 91% along b and 93% along c, a contrast of 3 points.", "Between 0.5 and 5 eV, a small sphere of it in water absorbs with its most prominent peak at 2.40 eV, where its cross-section for each volume is 59 μm² per μm³ and ε is −4.5 + 3.7i for the polarisation that absorbs most. By 5 eV that cross-section has risen further, to 94. The sphere's plasmon needs ε₁ near −3.5 and a small ε₂."]}, "run_times": {"this_property": ["r²SCAN single point with independent-particle optics (12 atoms, 432 k-points, 148 bands, k·p interpolation between the k-points): 3.0 min on 4 vCPUs (AMD EPYC)."]}}